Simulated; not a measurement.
{"material": "amorphous SiO₂/largely crystalline HfO₂ with an oxide layer of 50% Mg and 50% Nb, at 10.9×10¹⁴ cations/cm²", "family": "thinner and thicker dipole layers between amorphous silica and largely crystalline hafnia", "design": {"dopant": "Mg", "codopant": "Nb", "share": 50, "cations": 12}, "added_cations_1e14_per_cm2": {"Mg": 5.44, "Nb": 5.44}, "method": "Learned potentials made this structure. NEP89 quenched the two films, and PET-MAD relaxed them, and then, with every mass set to 25 u, melted the middle of the stack at 5000 K, held it at 3200 K for 4.5 ps, cooled it to 1400 K in 9 ps and then to 100 K, and relaxed it. r²SCAN at 500 eV (PAW, Γ point, dipole correction) then relaxed it for up to 12 steps, towards 0.12 eV/Å. Atoms tagged 0 stayed where the potentials put them, and those tagged 2 moved as one body. The undoped stacks' and crystalline oxides' values were calculated beforehand in the DFT code, with the same PAW files. A threshold shift is the vacuum step of a blank, which is the same stack with a layer of HfO₂, less this stack's. The blank's layer has as many cations as this one. What HSE06 adds to the blank is taken from a blank with eight. No cell was tested for whether bonds still join the silica to the hafnia.", "check_against_measurements": "At this dose the method failed its check. With La, Al and Y, mean shifts from the blank were 0.37 V off, where predicting no shift gives 0.29, though the three came out in the measured order. From the stack with no layer, which wasn't the check's zero, they were 0.20 V off. The measured values were interpolated or scaled from other doses, and the other elements and quantities are unchecked at this one. Measured with Mg alone, in other stacks: −0.2 V (Ritzenthaler et al., ICICDT 2015) and −0.5 V (Sato et al., VLSI Symposium 2008), both at unknown doses. No measured shift was compared for Nb.", "limits": "There is no silicon channel, gate metal or fixed charge, and the layer was put at the interface by hand. The potentials have no explicit long-range electrostatics. PET-MAD's energies favour large dipoles more than r²SCAN's do, so it probably exaggerates differences between layers. The slab's free faces can set its gap. The melt's height is fixed by an assumed volume for each oxide, which the added thickness mostly repeats.", "note": "This is one small glass. Its step scatters from glass to glass by 0.6 to 1.2 V, depending on the layer, so only the mean of many is a prediction. A state's shares are as the DFT code divides it among the atoms, and another division would give other shares.", "zero_of_the_shifts": "The blank only adds HfO₂ to HfO₂, which should shift nothing, yet its vacuum step lies 0.41 ± 0.05 V from that of the stack with no layer, for an unknown cause. So the zero of these shifts is unsure by about that much, and those from the blank were mostly more negative than the measured ones. This layer's mean shift is negative from the blank and positive from the stack with no layer, so the calculation doesn't show which way it moves a threshold.", "threshold_shift_of_all_cells_V": {"mean": -0.16, "standard_error": 0.075, "cells": 128, "mean_from_the_stack_with_no_layer": 0.25}, "r2SCAN": {"vacuum_step_hafnia_less_silica_eV": -1.403, "slab_gap_eV": 3.627, "highest_filled_state_shares": {"Si": 0.0, "O": 0.93, "Hf": 0.02, "Mg": 0.03, "Nb": 0.02}, "lowest_empty_state_shares": {"Si": 0.0, "O": 0.31, "Hf": 0.05, "Mg": 0.0, "Nb": 0.63}, "threshold_shift_V": -0.202, "largest_force_left_eV_per_angstrom": 0.113, "dopants": {"Mg": {"effective_coordination_number": 4.74, "oxygen_bond_angstrom": 2.049, "share_of_its_oxygens_on_Si": 0.08, "share_of_its_oxygens_on_Hf": 0.54}, "Nb": {"effective_coordination_number": 4.16, "oxygen_bond_angstrom": 1.892, "share_of_its_oxygens_on_Si": 0.22, "share_of_its_oxygens_on_Hf": 0.44}}, "Si_O_Si_bridges": 45, "oxygens_on_one_Si": 6, "O_O_bonds": 0}, "structure_from_the_learned_potentials": {"cell_angstrom": [10.5, 10.5, 30.0], "elements": "Si Si Si O Si O Si O O O O Si Si Si Si O O Si O Si Si O O Si O Si O O Si O O Si O Si O Si Si O Si Si Si O O O O O O O O Si O O O O Si O O O O O O O O O O O O O O O O O O Hf Hf O O O O O O O O O Hf O O O O O O O O Hf O O O Hf O Hf O O Hf O Hf Hf Hf O O O Hf O O Hf Hf O O Hf O O Hf Hf O O O Hf Hf O O Hf Hf O Hf O O O O Hf Hf O O Hf O O Mg O O O Mg Nb O O O Mg Nb O O O Nb O Mg O O O Mg O Nb O Nb O O O O Mg O O Nb", "tags": "101111000111011101011101101001101000010001110000010101001001000001010111211112112111222122212111221211221122222222112222112121111211212112121221111111111111111111111111111111111", "positions_angstrom": [[3.044, 6.547, 11.334], [4.583, 10.281, 6.123], [5.844, 5.722, 11.066], [8.484, 2.333, 12.337], [9.463, 9.111, 11.88], [8.282, 3.859, 10.088], [7.96, 3.932, 8.508], [3.571, 0.845, 5.365], [2.392, 4.998, 7.627], [0.866, 4.068, 13.948], [5.947, 6.685, 9.745], [9.024, 7.667, 14.377], [2.43, 1.911, 5.882], [2.687, 1.592, 11.372], [5.288, 2.638, 10.474], [2.778, 0.989, 9.85], [4.439, 0.126, 7.726], [1.013, 4.203, 12.325], [9.932, 1.533, 7.381], [8.651, 5.103, 11.068], [8.064, 1.24, 11.191], [4.574, 6.315, 11.904], [4.771, 2.489, 8.904], [1.975, 9.284, 12.615], [5.543, 4.201, 10.642], [3.667, 1.329, 8.527], [3.146, 6.347, 9.727], [2.744, 3.464, 5.454], [8.448, 7.494, 6.68], [8.853, 7.9, 12.783], [2.555, 0.273, 12.297], [3.612, 7.319, 6.41], [2.066, 5.405, 11.983], [7.721, 10.218, 5.941], [0.664, 5.128, 5.761], [2.115, 6.365, 8.458], [6.062, 6.389, 8.148], [6.526, 1.616, 10.78], [2.249, 4.91, 6.002], [8.604, 1.15, 8.235], [9.87, 1.815, 5.777], [1.543, 2.755, 11.702], [9.862, 8.649, 10.377], [8.831, 6.337, 10.064], [9.361, 3.34, 5.44], [0.924, 1.578, 5.312], [7.606, 2.42, 8.05], [9.434, 7.773, 7.958], [8.337, 8.736, 5.639], [9.864, 7.357, 9.42], [4.711, 6.505, 7.288], [4.136, 2.285, 11.57], [7.852, 10.403, 7.554], [8.343, 10.284, 11.878], [9.651, 4.77, 6.184], [9.295, 4.494, 7.756], [0.73, 6.537, 9.242], [6.132, 10.405, 5.596], [3.072, 6.178, 5.354], [6.889, 1.288, 14.558], [4.128, 8.732, 5.824], [7.008, 7.414, 7.374], [8.808, 6.131, 5.849], [6.715, 4.896, 8.138], [2.352, 7.602, 7.42], [0.378, 9.489, 12.549], [8.712, 0.802, 5.198], [2.502, 8.057, 11.651], [2.51, 1.845, 7.509], [8.932, 1.066, 9.812], [7.285, 5.564, 11.863], [10.015, 4.709, 11.846], [8.628, 1.687, 24.729], [3.287, 6.732, 20.654], [8.429, 10.482, 20.662], [4.659, 3.44, 19.18], [6.578, 4.052, 14.249], [8.598, 3.438, 22.774], [2.878, 1.477, 17.464], [9.736, 5.141, 21.144], [0.944, 8.673, 24.802], [4.452, 10.44, 19.149], [9.733, 1.696, 21.147], [1.93, 5.112, 20.912], [4.753, 5.175, 23.258], [8.632, 8.679, 24.738], [8.596, 10.426, 22.782], [1.944, 9.533, 19.714], [5.873, 3.428, 22.962], [3.383, 1.679, 24.741], [8.601, 6.937, 22.773], [4.559, 1.729, 21.106], [0.628, 6.931, 22.973], [3.197, 3.483, 20.65], [7.254, 3.257, 18.754], [7.158, 8.67, 20.954], [3.384, 8.67, 24.729], [7.342, 6.928, 24.355], [2.057, 1.776, 20.424], [10.008, 5.183, 23.26], [9.873, 3.481, 19.126], [4.662, 6.797, 19.105], [7.337, 3.433, 24.355], [3.349, 6.908, 22.781], [8.368, 6.915, 20.679], [3.195, 0.125, 20.733], [10.008, 8.678, 23.272], [3.343, 10.432, 22.784], [3.344, 3.419, 22.775], [3.382, 5.166, 24.735], [10.009, 1.68, 23.267], [0.942, 1.681, 24.797], [0.939, 5.181, 24.793], [7.34, 10.43, 24.363], [5.798, 8.742, 19.463], [7.234, 5.172, 20.496], [0.621, 3.43, 22.976], [2.093, 10.426, 24.372], [6.193, 8.676, 24.786], [0.622, 10.428, 22.989], [8.462, 3.428, 20.624], [6.079, 5.139, 18.74], [6.187, 5.179, 24.784], [0.95, 9.47, 17.263], [8.629, 5.187, 24.725], [0.556, 5.182, 19.359], [5.86, 1.696, 19.358], [9.086, 3.173, 15.452], [6.952, 10.432, 19.159], [2.092, 6.922, 24.365], [0.245, 8.619, 19.08], [4.33, 8.62, 21.058], [4.752, 1.68, 23.264], [9.772, 8.646, 21.055], [6.19, 1.686, 24.788], [9.807, 10.45, 19.201], [7.247, 1.754, 20.853], [4.76, 8.674, 23.262], [6.343, 0.38, 16.255], [5.868, 10.429, 22.978], [7.151, 7.216, 18.929], [2.092, 3.426, 24.363], [5.874, 6.925, 22.964], [4.465, 5.171, 21.145], [8.819, 2.73, 17.44], [10.39, 6.785, 14.622], [1.91, 6.9, 19.066], [2.497, 6.489, 15.739], [3.351, 6.574, 17.559], [10.005, 10.477, 16.475], [0.326, 5.31, 17.134], [8.888, 9.012, 15.279], [4.622, 4.872, 17.05], [0.6, 2.488, 15.428], [7.83, 2.782, 14.118], [2.181, 3.687, 16.013], [9.18, 8.459, 17.649], [4.881, 10.014, 15.108], [1.03, 5.495, 15.472], [0.139, 0.641, 14.931], [2.779, 10.063, 17.829], [7.831, 6.807, 15.1], [9.811, 6.763, 19.276], [6.376, 8.867, 17.088], [0.368, 1.667, 19.356], [8.224, 0.776, 16.841], [3.931, 8.441, 15.23], [3.607, 8.49, 17.072], [7.735, 7.599, 16.95], [0.085, 1.695, 17.276], [5.462, 1.798, 17.249], [5.046, 7.07, 14.918], [2.256, 3.954, 18.708], [6.031, 5.472, 15.432], [7.127, 5.663, 17.114], [2.445, 8.84, 14.09], [3.401, 3.207, 17.355]]}, "structure_after_r2SCAN": {"cell_angstrom": [10.5, 10.5, 30.0], "elements": "Si Si Si O Si O Si O O O O Si Si Si Si O O Si O Si Si O O Si O Si O O Si O O Si O Si O Si Si O Si Si Si O O O O O O O O Si O O O O Si O O O O O O O O O O O O O O O O O O Hf Hf O O O O O O O O O Hf O O O O O O O O Hf O O O Hf O Hf O O Hf O Hf Hf Hf O O O Hf O O Hf Hf O O Hf O O Hf Hf O O O Hf Hf O O Hf Hf O Hf O O O O Hf Hf O O Hf O O Mg O O O Mg Nb O O O Mg Nb O O O Nb O Mg O O O Mg O Nb O Nb O O O O Mg O O Nb", "tags": "101111000111011101011101101001101000010001110000010101001001000001010111211112112111222122212111221211221122222222112222112121111211212112121221111111111111111111111111111111111", "positions_angstrom": [[3.033, 6.544, 11.322], [4.583, 10.281, 6.123], [5.832, 5.699, 11.062], [8.614, 2.23, 12.293], [9.499, 9.04, 11.879], [8.29, 3.859, 10.084], [7.96, 3.932, 8.508], [3.571, 0.845, 5.365], [2.392, 4.998, 7.627], [0.959, 3.941, 13.898], [5.941, 6.672, 9.746], [9.133, 7.503, 14.334], [2.43, 1.911, 5.882], [2.693, 1.57, 11.349], [5.304, 2.608, 10.474], [2.792, 0.952, 9.839], [4.439, 0.126, 7.726], [1.022, 4.171, 12.281], [9.932, 1.533, 7.381], [8.646, 5.095, 11.074], [8.092, 1.162, 11.177], [4.555, 6.29, 11.889], [4.771, 2.489, 8.904], [1.994, 9.262, 12.631], [5.54, 4.174, 10.643], [3.667, 1.329, 8.527], [3.143, 6.357, 9.718], [2.744, 3.464, 5.454], [8.448, 7.494, 6.68], [8.924, 7.789, 12.752], [2.526, 0.268, 12.29], [3.612, 7.319, 6.41], [2.041, 5.406, 11.958], [7.721, 10.218, 5.941], [0.664, 5.128, 5.761], [2.115, 6.365, 8.458], [6.062, 6.389, 8.148], [6.558, 1.597, 10.79], [2.249, 4.91, 6.002], [8.604, 1.15, 8.235], [9.87, 1.815, 5.777], [1.559, 2.756, 11.601], [9.933, 8.62, 10.373], [8.831, 6.336, 10.079], [9.361, 3.34, 5.44], [0.924, 1.578, 5.312], [7.606, 2.42, 8.05], [9.434, 7.773, 7.958], [8.337, 8.736, 5.639], [9.872, 7.335, 9.414], [4.711, 6.505, 7.288], [4.158, 2.227, 11.568], [7.852, 10.403, 7.554], [8.345, 10.185, 11.842], [9.651, 4.77, 6.184], [9.295, 4.494, 7.756], [0.716, 6.486, 9.215], [6.132, 10.405, 5.596], [3.072, 6.178, 5.354], [7.093, 1.115, 14.494], [4.128, 8.732, 5.824], [7.008, 7.414, 7.374], [8.808, 6.131, 5.849], [6.715, 4.896, 8.138], [2.352, 7.602, 7.42], [0.39, 9.434, 12.588], [8.712, 0.802, 5.198], [2.493, 8.053, 11.63], [2.51, 1.845, 7.509], [8.952, 1.027, 9.799], [7.272, 5.544, 11.857], [10.002, 4.678, 11.865], [8.776, 1.447, 24.672], [3.462, 6.492, 20.593], [8.602, 10.249, 20.602], [4.819, 3.188, 19.1], [6.75, 3.887, 14.218], [8.746, 3.198, 22.717], [3.055, 1.266, 17.354], [9.895, 4.904, 21.094], [1.091, 8.433, 24.745], [4.62, 10.203, 19.083], [9.894, 1.462, 21.09], [2.1, 4.872, 20.856], [4.9, 4.935, 23.201], [8.78, 8.44, 24.681], [8.743, 10.186, 22.725], [2.121, 9.29, 19.678], [6.02, 3.189, 22.905], [3.53, 1.44, 24.683], [8.749, 6.697, 22.716], [4.729, 1.49, 21.048], [0.776, 6.692, 22.916], [3.362, 3.242, 20.583], [7.416, 3.025, 18.686], [7.33, 8.427, 20.912], [3.532, 8.43, 24.672], [7.49, 6.688, 24.298], [2.241, 1.53, 20.356], [10.156, 4.944, 23.203], [10.042, 3.247, 19.089], [4.83, 6.558, 19.04], [7.484, 3.193, 24.298], [3.497, 6.669, 22.723], [8.537, 6.674, 20.623], [3.377, -0.12, 20.68], [10.156, 8.438, 23.214], [3.49, 10.192, 22.727], [3.491, 3.18, 22.718], [3.53, 4.926, 24.678], [10.157, 1.441, 23.21], [1.089, 1.441, 24.74], [1.087, 4.941, 24.735], [7.488, 10.19, 24.306], [5.983, 8.507, 19.415], [7.397, 4.942, 20.424], [0.768, 3.191, 22.919], [2.241, 10.187, 24.315], [6.341, 8.436, 24.729], [0.769, 10.188, 22.932], [8.617, 3.201, 20.57], [6.247, 4.898, 18.662], [6.335, 4.94, 24.727], [1.137, 9.246, 17.23], [8.777, 4.948, 24.668], [0.722, 4.941, 19.31], [6.03, 1.454, 19.289], [9.275, 2.984, 15.424], [7.129, 10.193, 19.123], [2.24, 6.683, 24.308], [0.428, 8.369, 19.032], [4.509, 8.381, 21.004], [4.899, 1.44, 23.207], [9.943, 8.412, 20.998], [6.337, 1.446, 24.73], [9.987, 10.218, 19.147], [7.412, 1.532, 20.787], [4.908, 8.434, 23.205], [6.542, 0.15, 16.156], [6.015, 10.19, 22.921], [7.332, 6.993, 18.874], [2.24, 3.187, 24.306], [6.022, 6.685, 22.907], [4.633, 4.926, 21.081], [8.992, 2.506, 17.394], [10.488, 6.612, 14.585], [2.081, 6.676, 19.012], [2.609, 6.34, 15.682], [3.508, 6.381, 17.49], [10.181, 10.266, 16.47], [0.487, 5.098, 17.099], [9.008, 8.828, 15.267], [4.776, 4.667, 16.983], [0.768, 2.288, 15.419], [8.011, 2.634, 14.091], [2.334, 3.523, 15.951], [9.369, 8.235, 17.613], [5.104, 9.781, 14.992], [1.155, 5.324, 15.428], [0.319, 0.433, 14.934], [2.952, 9.852, 17.788], [7.925, 6.643, 15.033], [9.983, 6.52, 19.229], [6.548, 8.647, 17.036], [0.535, 1.434, 19.321], [8.392, 0.558, 16.824], [4.072, 8.264, 15.144], [3.802, 8.294, 16.995], [7.909, 7.392, 16.905], [0.256, 1.484, 17.257], [5.651, 1.542, 17.167], [5.126, 6.86, 14.794], [2.419, 3.72, 18.655], [6.159, 5.314, 15.37], [7.283, 5.456, 17.046], [2.554, 8.798, 14.071], [3.564, 2.998, 17.28]]}, "run_times": ["melt and quench of 2 cells with the learned potential PET-MAD, 64 runs (177 atoms): 2,523 to 6,088 s each on 4 vCPUs (AMD EPYC, Intel Xeon).", "r²SCAN relaxation, 128 runs (177 atoms): 108 to 919 s each on 16 vCPUs (AMD EPYC, Intel Xeon).", "HSE06 single point, 4 runs (177 atoms): 481 to 632 s each on 16 vCPUs (AMD EPYC)."]}